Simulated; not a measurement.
{"formula": "Ni6Sb2P", "space_group": "P-62m", "property": "optical response and colour of a metal", "method": {"name": "r²SCAN", "program": "dft", "known_error": "In our tests on 21 metals, its reflectance near 633 nm missed the measured one by 4 percentage points in the median, but by 19 to 28 in copper, TiN and AuAl₂, and in an earlier test by 38 in VN."}, "notes": ["The spectrum is that of independent particles, without local fields or spin–orbit coupling. The free electrons' damping isn't calculated, but taken as 0.1 eV. The transitions between bands are smeared by 0.1 eV, and their lifetimes, which would smooth peaks and dips, are left out.", "A reflectance is a flat surface's at normal incidence, and the colour is that of its mirror reflection in daylight. They and ε are means over polarisations. The film is free-standing and has that mean ε, and the sunlight is AM1.5G. The sphere is far smaller than the wavelength, and a value for a range is a mean over photon energy.", "The lowest plasmon is taken as the first energy at which ε₁ rises through zero with an ε₂ under 2, or under 5 if that zero is sharp. The strongest peak of energy loss can lie far higher. Over 8 eV ε₁ often grazes zero, so the plasmon can be many eV wide, and another zero could have counted. Its energy hasn't been tested against measurement."], "values": {"unscreened_plasma_energy_of_free_electrons_eV": 4.09, "least_unscreened_plasma_energy_over_polarisations_eV": 4.02, "polarisation_of_plasmon_and_onset": "none, as they are those of the mean ε", "lowest_plasmon_eV": 18.54, "interband_onset_eV": null, "reflectance_percent": {"450 nm": 53, "550 nm": 59, "633 nm": 59, "650 nm": 59}, "permittivity_at_633_nm": {"ε1": -3.9, "ε2": 23}, "interband_ε2": {"0.5 eV": 54, "0.75 eV": 27, "1 eV": 32, "1.25 eV": 28, "1.5 eV": 29, "2 eV": 22, "3 eV": 8.8, "5 eV": 8.9}, "plasmonic_quality_−ε1/ε2_at_633_nm": 0.17, "colour_CIELAB": {"L*": 81, "a*": -2, "b*": 6, "C*": 7}, "sunlight_absorbed_by_an_opaque_piece_percent": 41, "daylight_through_a_10_nm_film_percent": 23, "width_of_hyperbolic_range_eV": 0.0, "absorption_of_a_small_sphere_in_water_um2_per_um3": {"400 to 700 nm": 19, "700 to 1350 nm": 5.1}, "mean_interband_ε2_from_800_to_2500_nm": 31}, "structure": {"cell": {"a": 6.333, "c": 3.475}, "sites": [["Ni", "3f", 0.2316, 0, 0], ["Ni", "3g", 0.6448, 0, 0.5], ["Sb", "2c", "1/3", "2/3", 0], ["P", "1b", 0, 0, 0.5]], "relaxed_in": "r²SCAN", "starting_structure": "a calculated one from the Alexandria database"}, "ground_state": {"method": "r²SCAN", "program": "dft", "energy_above_hull_meV_per_atom": 111, "magnetic_order": "none"}, "notes_on_the_results": {"notes": ["The free electrons' plasma energy is 4.09 eV (4.0 across c and 4.2 along c). The mean ε₁ first rises through zero at 1.22 eV, but with an ε₂ of 29 that is too damped to count as a plasmon. The lowest zero that is sharp, or has little loss, is the plasmon at 18.54 eV.", "Up to 8 eV, the mean ε₂ of the transitions between bands has a local peak of 11 at 3.8 eV. It is already over 1 at 0.3 eV, the lowest energy that is looked at, so no onset is given. A clear window, in which it stays under 1 just above the plasmon, is looked for only where the plasmon lies under 5 eV.", "At 633 nm, by axis, ε is −6.5 + 24i across c and 1.3 + 22i along c. Depending on the polarisation, it reflects 62% across c and 54% along c, a contrast of 8 points.", "Between 0.5 and 5 eV, a small sphere of it in water absorbs with its most prominent peak at 2.96 eV, where its cross-section for each volume is 34 μm² per μm³ and ε is −1.3 + 8.9i for the polarisation that absorbs most. By 5 eV that cross-section has risen further, to 54. The sphere's plasmon needs ε₁ near −3.5 and a small ε₂.", "From 3.91 eV to 4.85 eV, ε₁ is negative for one polarisation and positive for another, and that is the widest of several such stretches. But to count as hyperbolic it has to be larger in size than ε₂ in both, and no such range is 0.05 eV wide. Within that stretch it comes nearest at 4.16 eV, where ε is −1.3 + 10i across c and 1.1 + 9.0i along c."]}, "run_times": {"this_property": ["r²SCAN single point with independent-particle optics (9 atoms, 637 k-points, 143 bands, k·p interpolation between the k-points): 1.8 min on 4 vCPUs (Intel Xeon)."]}}